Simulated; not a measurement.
{"formula": "Sb2S3", "space_group": "Pnma", "property": "point defect", "of": {"defect": "F on S's site", "site": ["S", "4c", 0.376, 0.25, 0.5607]}, "method": {"name": "DD-RSH-CAM supercell at one k-point, with the atoms relaxed from where r²SCAN+rVV10 left them after a search in PBEsol, and corrected for its size, with r²SCAN+rVV10's changes of energy in a larger supercell of 120 atoms", "program": "VASP 6.6.1, with our DFT code for the band gap and the permittivities, and pydefect 0.10.1 for the correction", "known_error": "Seventeen donors' levels were 0.19 eV from measured ones on average, but the six deeper than 0.1 eV were 0.4 off and the worst 1.7; those tests had no larger supercell and no relaxation in the hybrid."}, "notes": ["Charges from +1 to −1 were calculated, in a supercell of 60 atoms whose images lie 11.2 Å apart. There, at one mean-value k-point, away from Γ, VASP relaxed 36 defect structures with PBEsol, and then, with r²SCAN+rVV10, the best at each charge that the defect held. A relaxation stops, often at its first step in the second functional, once it is predicted to gain under 4 meV more in the first or 8 meV in the second, and that gain is counted. One that runs out of steps may have up to 50 meV left. The size correction (after Kumagai and Oba) uses a static permittivity of 11 to 124 by axis. Each of three sites of S had its own search through the charges. The numbers here are for the site S3, on which the defect costs least in r²SCAN+rVV10, to within 0.05 eV, at a charge of −1.", "Only the nearest neighbours are listed, so longer bonds may be left out. An element's sites are numbered in the order in which the structure lists them.", "The remaining notes are on the crystal's structure and ground state.", "The gap in r²SCAN+rVV10 is typically 20 to 30% too narrow, by our tests."], "caution": "The crystal's structure or ground state is in some doubt; see the notes after the results.", "structure": {"cell": {"a": 11.472, "b": 3.841, "c": 11.215}, "sites": [["Sb", "4c", 0.029, 0.25, 0.1734], ["Sb", "4c", 0.3525, 0.25, 0.9652], ["S", "4c", 0.0496, 0.25, 0.6224], ["S", "4c", 0.2048, 0.25, 0.3092], ["S", "4c", 0.376, 0.25, 0.5607]], "relaxed_in": "r²SCAN+rVV10", "starting_structure": "a measured one from the Crystallography Open Database"}, "values": {"host_band_gap_eV": 1.75}, "ground_state": {"method": "r²SCAN+rVV10", "program": "our DFT code", "energy_above_hull_meV_per_atom": 0, "magnetic_order": "none"}, "notes_on_the_results": {"notes": ["VASP then relaxed the perfect cell and three of the defect's structures in DD-RSH-CAM, on the same lattice but without dispersion forces. The perfect cell's atoms moved by up to 0.06 Å, which gained 0.57 eV, and the defect's structures were given the same moves beforehand. The valence-band top is the perfect cell's highest level, moved by r²SCAN's step from its k-point to the true top. The gap of 1.75 eV is DD-RSH-CAM's by our DFT code on r²SCAN's structure, less the 0.04 eV by which relaxing narrowed it at the cell's k-point. These values leave out spin–orbit coupling, which narrows the ground state's gap by 0.05 eV. DD-RSH-CAM's share of exact exchange falls from 100% at short range to 9% at long range, which is the inverse of the crystal's electronic permittivity, and is half way between at 0.4 Å.", "With r²SCAN+rVV10, VASP also relaxed the states that are stable or nearly so in a larger supercell, of 120 atoms whose images lie 16.0 Å apart, and corrected them likewise. That changed their energies by −0.03 eV at +1, −0.03 eV at 0 and −0.01 eV at −1. DD-RSH-CAM wasn't run in that cell, and its energies at those charges are given the same changes.", "As the Fermi level rises through the gap, the defect's charge goes from +1 to −1. (+1/−1) lies 1.45 eV above the valence-band top and 0.31 eV below the conduction-band bottom. It takes more than one electron at once (negative U), and there the charge 0 lies 0.13 eV higher.", "Counting from the valence-band top, the study from r²SCAN+rVV10's energies, in HSE06's gap of 1.8 eV, has (+1/−1) at 1.33 eV. That puts (+1/−1) 0.49 eV below HSE06's conduction-band bottom.", "At a charge of +1, it has 1 Sb at 1.93 Å, where S had 2 Sb at 2.51 Å (of which 1 Sb is now 3.28 Å away), and lies 0.6 Å off the site. At a charge of −1, it has 1 Sb at 1.96 Å, where S had 2 Sb at 2.51 Å (of which 1 Sb is now 3.65 Å away), and lies 1.1 Å off the site, and one Sb atom has moved 0.9 Å towards the defect's site.", "The defect's own relaxation in DD-RSH-CAM gained 0.15 eV at +1, 0.05 eV at 0 and 0.14 eV at −1.", "The following capture's numbers are only for information, and aren't settled, since one of its two states isn't counted as stable. At a charge of −1 the defect can capture a hole from the valence-band top, which frees 1.32 eV. The atoms then move, by 12.5 amu^½ Å in mass-weighted distance, and give 0.95 eV to phonons, so the emission peaks at 0.37 eV. Of that relaxation, 0.12 eV is the correction for the cell's size, mostly for the ions' polarisation beyond it. The motion and its forces are only those within the cell. By the forces that set off that motion, the phonons' mean energy is 12 meV, and so the Huang–Rhys factor is 82. That makes the band 0.25 eV wide at half its height in the cold, and 0.53 eV at 300 K. The two states' parabolas cross 0.04 eV up, which is the classical barrier to capture without light. Any error in DD-RSH-CAM's gap passes into these energies. This capture is at the level (0/−1), 1.32 eV above the valence-band top and 0.44 eV below the conduction-band bottom. That isn't among the levels above, since the state at a charge of 0 misses being stable by 0.13 eV where it comes nearest. In that state, with one unpaired electron and 66% of the atoms' spin on one Sb, it has 1 Sb at 1.95 Å, where S had 2 Sb at 2.51 Å (of which 1 Sb is now 3.40 Å away), and lies 0.9 Å off the site.", "The levels on the other sites are only for information, and are from r²SCAN+rVV10's energies in the first supercell, counted from HSE06's valence-band top. On S2 it costs 0.02 eV less in mid-gap, and has (+1/−1) at 1.44 eV. On S1 it costs 0.03 eV less in mid-gap, and has (+1/−1) at 1.37 eV.", "The remaining notes are on the crystal's structure and ground state.", "Only estimates put some other structures of this formula higher, so one may still be lower. They rest partly on a stored DFT result in ABINIT's r²SCAN, shifted by a fit to the scale of our DFT code's r²SCAN+rVV10, and partly on a structure that a learned potential relaxed, and DFT didn't."]}, "run_times": {"this_property": ["Our DFT code, r²SCAN DFPT permittivity and Born charges with their ground state (20 atoms, 32 k-points, further k-points of its own for the field's response): 79 s on 16 vCPUs (AMD EPYC).", "Our DFT code, RPA@r²SCAN dielectric matrix at one q-point with its ground state (20 atoms, 2 k-points, 2,061 empty bands, 150 eV screening cutoff): 2.0 min on 16 vCPUs (Intel Xeon).", "Our DFT code, DD-RSH-CAM single point (20 atoms, 32 k-points): 63 s on 32 vCPUs (AMD EPYC).", "Our DFT code, DD-RSH-CAM's screened stand-in single point with band energies (20 atoms, 32 k-points, bands at 1 k-point): 82 s on 32 vCPUs (AMD EPYC).", "Our DFT code, r²SCAN single point, 2 runs (20 atoms): 10 s (20 k-points) and 14 s (90 k-points) on 4 vCPUs.", "Our DFT code, r²SCAN single point with band energies, 6 runs (20 atoms): from 13 s (48 k-points, bands at 4 k-points) to 35 s (20 k-points, bands at 16 k-points) on 4 vCPUs, summing to 2.1 min.", "Our DFT code, HSE06 single point with band energies (20 atoms, 32 k-points, bands at 2 k-points): 1.9 min on 32 vCPUs (AMD EPYC).", "Our DFT code, r²SCAN DFPT Γ-point phonons, permittivity and Born charges with their ground state (20 atoms, 32 k-points, further k-points of its own for the field's response): 2.3 min on 16 vCPUs (AMD EPYC).", "Our DFT code, r²SCAN DFPT Γ-point phonons with their ground state (20 atoms, 126 k-points): 2.0 min on 16 vCPUs (AMD EPYC).", "pydefect, finite-size charge corrections, 43 runs: 2 to 5 s each on 4 vCPUs, summing to 2.2 min.", "Its runs, timed or not, include those on the perfect crystal, and the semilocal search for the defect's structures."]}}